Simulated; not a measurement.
{"formula": "Sc8PtZn2", "space_group": "C2/m", "property": "Bader charges", "method": {"name": "r²SCAN, with Bader's analysis of the density", "program": "our DFT code", "known_error": "In our tests on over 100 crystals, our DFT code's and VASP's mean charges of an element differed by 0.01 e in the median, and by about 0.3 e at most, in perchlorates, where our DFT code's match a calculation with all the electrons."}, "notes": ["Sites are numbered by element in the order of the structure's list, and are given only where an element's atoms differ by 0.05 e or more.", "A Bader charge is not an oxidation state: in a salt it's usually smaller, and in an alloy it also counts how the atoms share the space.", "Our own script averages the atoms' charges, and gives any maximum of the density on a bond between two like atoms of a non-metal or metalloid to those atoms.", "Electrons between the atoms, as in an electride, count as an atom's unless the density has a maximum there.", "The values leave out spin–orbit coupling."], "caution": "The crystal's structure or ground state is in some doubt; see the notes after the results.", "values": {"mean_charges_e": {"Sc": 1.16, "Pt": -3.68, "Zn": -2.8}, "charges_of_unlike_sites_e": {"Sc1": 0.98, "Sc2": 1.28, "Sc3": 1.13, "Sc4": 1.24}, "mean_basin_volumes_Å3": {"Sc": 15.1, "Pt": 41.8, "Zn": 35.3}}, "structure": {"cell": {"a": 16.175, "b": 4.796, "c": 6.408, "beta": 110.46}, "sites": [["Sc", "4i", 0.0922, 0, 0.446], ["Sc", "4i", 0.1648, 0, 0.9681], ["Sc", "4i", 0.3028, 0, 0.6966], ["Sc", "4i", 0.4768, 0, 0.2197], ["Pt", "2a", 0, 0, 0], ["Zn", "4i", 0.3221, 0, 0.2991]], "relaxed_in": "r²SCAN", "starting_structure": "a calculated one from the Alexandria database"}, "ground_state": {"method": "r²SCAN", "program": "our DFT code", "energy_above_hull_meV_per_atom": 62, "magnetic_order": "ferromagnetic", "kind_of_order_is_decided_in_this_method": false}, "notes_on_the_results": {"notes": ["The remaining notes are on the crystal's structure and ground state.", "The magnetic order is undecided, since the lowest states are too close to rank with confidence. DFT often gives a metal weak moments that the real one lacks, so this one's may not be real."]}, "run_times": {"this_property": ["Our DFT code, r²SCAN single point with Bader charges (11 atoms, 384 k-points, spin-polarised): 67 s on 16 vCPUs (AMD EPYC)."]}}